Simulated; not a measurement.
{"formula": "Ag3Bi3TiSe8", "space_group": "R-3m", "property": "electric field gradients and quadrupole couplings", "method": {"name": "r²SCAN+rVV10", "program": "dft", "known_error": "In our tests on 74 crystals, 83 quadrupole couplings of various elements lay typically 10% from the measured ones, and within 25% four times in five, though small ones can be far off."}, "notes": ["The gradients are for atoms at rest. Vzz is the tensor's principal value of largest size. A coupling is the size of eQVzz/h, for the isotope's tabulated quadrupole moment Q (Stone, IAEA, INDC(NDS)-0833, 2021, and for Bi arXiv:2503.19488). A site's number counts its element's sites in the structure's order. The gradients are calculated with harder PAW data than usual, which can change the gradients at elements other than Bi by about a tenth.", "Spin–orbit coupling is left out, which can move the gradients at and beside Bi. In our tests it moved some heavy elements' by next to nothing, and Bi's in Bi₂Se₃ by over half.", "The remaining notes are on the crystal's structure and ground state.", "r²SCAN+rVV10 puts Cu's and Ag's filled d levels too high, so such a compound's gap is typically 0.6 to 1.1 eV too narrow, and can close.", "With spin–orbit coupling a gap in r²SCAN+rVV10 is usually too narrow, so it needn't be nearer the real one than the gap without."], "structure": {"cell": {"a": 8.149, "c": 19.68}, "sites": [["Ag", "9d", 0.5, 0, 0.5], ["Bi", "9e", 0.5, 0, 0], ["Ti", "3a", 0, 0, 0], ["Se", "6c", 0, 0, 0.2435], ["Se", "18h", 0.15, 0.85, 0.0784]], "relaxed_in": "r²SCAN+rVV10", "starting_structure": "a calculated one from the Alexandria database"}, "values": {"sites": {"Ag": {"Vzz_1e21_V_per_m2": -0.77, "asymmetry": 0.69}, "Bi": {"Vzz_1e21_V_per_m2": 5.55, "asymmetry": 0.26, "Vzz_axis": "at 78° to its shortest bond (to Se)", "isotope": "209Bi", "quadrupole_coupling_size_MHz": 56.7, "highest_NQR_line_MHz": 9.39}, "Ti": {"Vzz_1e21_V_per_m2": -0.171, "asymmetry": 0.0, "isotope": "49Ti", "quadrupole_coupling_size_MHz": 1.02, "highest_NQR_line_MHz": 0.218}, "Se1": {"Vzz_1e21_V_per_m2": 2.13, "asymmetry": 0.0}, "Se2": {"Vzz_1e21_V_per_m2": -13.9, "asymmetry": 0.15}}}, "ground_state": {"method": "r²SCAN+rVV10", "program": "dft", "energy_above_hull_meV_per_atom": 38, "magnetic_order": "none"}, "notes_on_the_results": {"notes": ["By Löwdin's projections, Bi's p orbital along the axis of Vzz holds 0.77 electrons, and the two across it 0.78 each on average. These counts move charge from anions to cations, so they compare only between sites with like neighbours, and to about 0.03 electron. In our tests an imbalance of under 0.2 electron followed the gradient poorly."]}, "run_times": {"this_property": ["r²SCAN+rVV10 single point with electric field gradients (15 atoms, 5×5×5 k-mesh, 800 eV cutoff): 1.9 min on 4 vCPUs (AMD EPYC).", "r²SCAN+rVV10 single point (15 atoms, 5×5×5 k-mesh): 47 s on 4 vCPUs (AMD EPYC).", "Together these used 11 vCPU-minutes."]}}